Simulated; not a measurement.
{"material": "amorphous Al₆₇Li₃₃ oxide", "family": "silicate glasses and oxynitrides", "design": {"base": "Al", "second": "Li", "second_percent": 33, "third": null, "third_percent": 0, "fourth": null, "fourth_percent": 0, "nitrogen": 0}, "nominal_atomic_percent": {"Al": 30.88, "Li": 15.21, "O": 53.92}, "method": "One cell of this glass, which learned potentials quenched from the melt and DFT then relaxed. One cell's values scatter about the glass's. Springs kept the hot anions from pairing. So fast a quench leaves more disorder than a real glass has, and the composition may really crystallise or unmix. VASP then calculated the cells in r²SCAN+rVV10 at one k-point, without spin. A cell counts as relaxed if no force is over 0.15 eV/Å. A learned potential proposes how the ions follow a strain or a field, and directions in which it slides are pinned. That can leave one cell's modulus a fifth too high. The moduli are Voigt's averages, an upper bound. Neighbours are counted within 1.32 times the cation's usual distance to its three nearest anions, and their means are over the cations. The mean bond length averages each kind of bond's median. The formation energy is from the elements' crystals and molecules, whose runs had their own cutoff and k-meshes, with no correction. The electrons' responses are plain r²SCAN's. The spectrum is of independent electrons on a finer mesh, with the empty bands raised by HSE06's shift. Tauc's line is fitted where α is 30,000 to 200,000 per cm, and no gap is given where it ends well below the cells' lowest transitions. The index is at 633 nm, from ε∞ in a finite field, with that spectrum's dispersion.", "check_against_measurements": {"summary": "Against measurements on dense films and bulk glasses of oxides and oxynitrides, this method's mean error, and its root-mean-square error in a change, were: density 1% low and 5% (45 cases); Young's modulus 18% low and 21% (29 cases); index 1% high and 3% (34 cases); dielectric constant κ 3% low and 37% (76 cases); Tauc gap 13% low and 23% (31 cases, and 1 with no value). Over amorphous materials of all sorts, they were 1% high and 2% for 50 bond lengths, and 1% high and 13% for 53 coordination numbers. No formation energy or thermal conductivity was compared.", "properties": {"density": {"bar": "met", "least_change_taken_as_resolved": "12%"}, "Young's modulus": {"bar": "missed, with an error in a change of 21% (23% among films), against a bar of 11% and 64% for predicting no change", "least_change_taken_as_resolved": "26%"}, "refractive index": {"bar": "missed, with an error in a change of 4.1% among films, against a bar of 3.5% and 19% for predicting no change", "least_change_taken_as_resolved": "7%"}, "dielectric constant κ": {"bar": "missed, with an error in a change of 37% (45% among films), against a bar of 15% and 90% for predicting no change", "least_change_taken_as_resolved": "45%"}, "Tauc gap": {"bar": "missed, with an error in a change of 23%, against a bar of 9% and 39% for predicting no change", "least_change_taken_as_resolved": "26%"}, "mean bond length": {"bar": "missed, with an error in a change of 2.7% among films, against a bar of 2% and 22% for predicting no change", "least_change_taken_as_resolved": "4%"}, "mean coordination number": {"bar": "missed, with an error in a change of 13% (15% among films), against a bar of 10% and 69% for predicting no change", "least_change_taken_as_resolved": "17%"}}}, "atoms_in_the_cell": {"Al": 31, "Li": 15, "O": 54}, "density_g_per_cm3": 2.741, "youngs_modulus_gpa": 110.929, "mean_coordination": 4.022, "mean_bond_length_angstrom": 1.832, "formation_energy_ev_per_atom": -3.022, "bulk_modulus_gpa": 81.607, "shear_modulus_gpa": 43.555, "failures": [], "structure_from_the_learned_potential": {"cubic_cell_side_angstrom": 10.326, "positions_angstrom": {"Al": [[9.74, 6.725, 2.694], [9.356, 3.859, 9.025], [0.963, 9.465, 4.938], [10.055, 3.634, 3.299], [4.788, 4.181, 7.683], [8.944, 1.87, 1.034], [0.673, 0.957, 3.026], [7.032, 5.957, 3.934], [1.928, 7.924, 9.329], [5.741, 9.472, 5.454], [3.911, 6.872, 0.47], [7.133, 5.6, 0.666], [7.503, 5.847, 7.84], [6.459, 2.735, 10.128], [8.369, 3.62, 5.911], [4.847, 9.137, 2.206], [3.766, 3.499, 4.743], [2.999, 0.26, 10.284], [2.397, 10.131, 7.42], [4.903, 9.121, 8.47], [9.48, 6.61, 10.061], [5.955, 2.031, 6.747], [3.395, 0.413, 4.289], [5.179, 6.764, 6.28], [4.716, 4.558, 1.785], [7.191, 9.856, 0.298], [8.524, 8.102, 5.516], [0.904, 1.914, 9.01], [1.854, 4.341, 7.2], [10.318, 9.311, 0.805], [2.156, 7.144, 6.175]], "Li": [[2.203, 4.944, 2.631], [10.187, 9.335, 7.954], [1.762, 4.992, 10.222], [2.079, 8.26, 2.703], [7.643, 8.868, 3.18], [4.715, 1.664, 2.156], [8.514, 0.683, 5.347], [7.811, 8.332, 8.711], [10.078, 6.978, 7.333], [4.108, 6.619, 3.883], [7.143, 3.54, 3.096], [2.257, 2.758, 1.499], [0.767, 4.964, 5.07], [0.824, 2.202, 5.674], [3.55, 3.314, 9.963]], "O": [[2.238, 3.623, 5.626], [7.4, 4.537, 4.815], [3.922, 1.99, 3.844], [10.213, 0.53, 4.522], [5.283, 5.739, 0.398], [7.451, 9.415, 5.055], [1.093, 2.629, 2.867], [5.361, 3.024, 1.121], [5.801, 5.628, 7.505], [0.113, 7.71, 9.072], [6.428, 9.522, 9.111], [1.625, 9.445, 0.018], [9.712, 2.287, 9.841], [3.676, 0.116, 8.591], [10.061, 8.718, 6.078], [5.895, 7.015, 4.711], [8.792, 9.222, 10.278], [8.741, 2.965, 2.367], [1.79, 7.904, 4.645], [0.926, 0.531, 7.977], [7.754, 6.53, 9.432], [6.54, 9.158, 1.767], [8.502, 7.119, 3.964], [8.697, 6.365, 1.328], [7.354, 1.31, 0.433], [2.185, 8.353, 7.539], [2.025, 10.183, 3.249], [0.626, 3.298, 7.953], [6.563, 5.225, 2.388], [2.25, 1.862, 10.156], [7.623, 2.085, 6.268], [10.014, 0.559, 1.617], [5.699, 2.785, 8.478], [4.94, 3.383, 6.114], [4.069, 4.722, 3.494], [3.057, 4.347, 1.121], [3.972, 8.058, 9.494], [7.662, 4.028, 10.111], [4.721, 9.58, 3.965], [3.602, 6.227, 5.959], [3.203, 4.322, 8.341], [5.213, 0.588, 6.247], [0.205, 8.157, 2.114], [5.2, 8.424, 6.844], [3.969, 7.624, 2.093], [1.066, 5.863, 6.717], [4.146, 0.124, 1.248], [10.257, 5.096, 9.796], [2.374, 0.117, 5.723], [2.2, 6.671, 0.16], [9.861, 3.464, 5.045], [8.084, 7.192, 6.922], [0.332, 5.306, 3.174], [8.479, 4.421, 7.528]]}}, "structure_relaxed_by_dft": {"cubic_cell_side_angstrom": 10.301, "positions_angstrom": {"Al": [[9.715, 6.752, 2.699], [9.309, 3.811, 8.983], [0.996, 9.46, 4.863], [10.07, 3.657, 3.27], [4.778, 4.162, 7.632], [8.89, 1.888, 1.021], [0.72, 1.024, 3.005], [7.006, 5.947, 3.94], [1.868, 7.925, 9.325], [5.705, 9.401, 5.424], [3.689, 6.579, 0.516], [7.16, 5.598, 0.637], [7.5, 5.826, 7.805], [6.397, 2.712, 10.087], [8.355, 3.591, 5.893], [4.799, 8.992, 2.188], [3.753, 3.476, 4.698], [2.973, 0.286, 10.289], [2.436, 10.105, 7.394], [4.822, 8.907, 8.551], [9.523, 6.588, 10.025], [5.918, 1.995, 6.681], [3.442, 0.415, 4.294], [5.16, 6.738, 6.277], [4.843, 4.62, 1.805], [7.134, 9.793, 0.34], [8.501, 8.091, 5.484], [0.93, 1.933, 9.016], [1.848, 4.33, 7.171], [10.273, 9.35, 0.86], [2.149, 7.134, 6.163]], "Li": [[2.222, 5.177, 2.605], [10.203, 9.354, 7.865], [1.658, 5.001, 10.211], [2.063, 8.249, 2.661], [7.693, 8.877, 3.154], [4.864, 1.544, 2.128], [8.531, 0.665, 5.316], [7.87, 8.312, 8.737], [10.043, 6.994, 7.269], [4.04, 6.623, 3.919], [7.185, 3.52, 3.197], [2.561, 2.861, 1.658], [0.77, 4.971, 5.049], [0.812, 2.17, 5.705], [3.593, 3.394, 9.955]], "O": [[2.241, 3.598, 5.604], [7.367, 4.541, 4.845], [3.932, 1.989, 3.749], [10.241, 0.6, 4.511], [5.357, 5.78, 0.41], [7.422, 9.397, 5.034], [1.152, 2.696, 2.804], [5.201, 3.017, 1.035], [5.798, 5.602, 7.482], [0.056, 7.728, 8.981], [6.348, 9.344, 9.173], [1.579, 9.468, 0.03], [9.664, 2.243, 9.788], [3.68, 0.009, 8.632], [10.045, 8.718, 5.993], [5.859, 7.004, 4.702], [8.757, 9.232, 0.008], [8.735, 2.977, 2.37], [1.828, 7.879, 4.617], [0.99, 0.57, 7.963], [7.793, 6.484, 9.392], [6.506, 9.075, 1.806], [8.46, 7.091, 3.955], [8.714, 6.367, 1.315], [7.276, 1.292, 0.469], [2.144, 8.343, 7.513], [2.043, 10.186, 3.24], [0.629, 3.289, 7.927], [6.597, 5.16, 2.393], [2.288, 1.927, 10.178], [7.598, 2.049, 6.222], [9.989, 0.626, 1.634], [5.679, 2.749, 8.419], [4.923, 3.362, 6.068], [4.075, 4.7, 3.46], [3.173, 4.71, 1.041], [3.812, 7.786, 9.452], [7.632, 3.973, 10.107], [4.685, 9.485, 3.933], [3.586, 6.19, 5.959], [3.201, 4.325, 8.312], [5.13, 0.6, 6.09], [0.134, 8.258, 2.23], [5.165, 8.395, 6.855], [3.887, 7.492, 2.09], [1.057, 5.85, 6.695], [4.149, 0.038, 1.229], [10.206, 5.041, 9.752], [2.393, 0.111, 5.699], [1.895, 6.739, 0.295], [9.846, 3.478, 5.016], [8.071, 7.163, 6.875], [0.347, 5.342, 3.166], [8.439, 4.373, 7.507]]}}, "run_times": ["melt and quench on the learned potential PET-MAD-S 1.6 (with VASP's single points, to correct its pressure), 6 runs (99 to 100 atoms): 6,442 to 6,664 s each on 4 vCPUs (AMD EPYC).", "r²SCAN+rVV10 relaxation in VASP, 6 runs (99 to 100 atoms): 223 to 460 s each on 16 vCPUs (AMD EPYC).", "r²SCAN response to a field in VASP, 4 runs (99 to 100 atoms): 722 to 886 s each on 16 vCPUs (AMD EPYC, Intel Xeon).", "r²SCAN+rVV10 force constants in VASP, 4 runs (99 to 100 atoms): 583 to 785 s each on 16 vCPUs (AMD EPYC).", "r²SCAN+rVV10 elastic constants in VASP, 6 runs (99 to 100 atoms): 568 to 972 s each on 16 vCPUs (AMD EPYC).", "HSE06 levels in VASP, 4 runs (99 to 100 atoms): 69 to 130 s each on 16 vCPUs (AMD EPYC, Intel Xeon).", "r²SCAN optical spectrum in VASP, 4 runs (99 to 100 atoms): 331 to 570 s each on 16 vCPUs (AMD EPYC, Intel Xeon)."]}